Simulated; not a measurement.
{"formula": "SrMg2S3", "space_group": "P-3m1", "property": "lattice thermal conductivity", "of": {"temperature_K": 600}, "method": {"name": "the phonons' Boltzmann equation with three-phonon, four-phonon and isotope scattering, and wave-like tunnelling between branches, on forces from r²SCAN", "program": "The DFT code, phono3py 4.13 and FourPhonon 1.3, with our own scripts for the force constants", "known_error": "In our test of r²SCAN near 300 K on 7 crystals with such strongly damped phonons, it was typically a factor of 1.4 from the measured value, and mostly too low."}, "notes": ["Sr and Mg are ordered here on sites with like surroundings, over which a real sample may mix them at random. The conductivity is the ordered model's. Scattering by disorder is left out, so the disordered alloy's may be several times lower, above all where it mixes unlike masses.", "The conductivity is a mean over directions, for the perfect lattice as it is at 0 K, whether or not that survives to this temperature.", "The force constants were fitted to the forces in 124 randomly displaced supercells, with Born charges found by perturbation theory with r²SCAN.", "The strongest bonds set the cubic forces' share, which says little of a loosely held atom.", "The carriers' medians are weighted by the heat that each mode carries, and that of the free path needn't be the product of the other two. These medians follow whichever modes still carry the heat, so more scattering can raise them.", "Branches are counted from the lowest at each wavevector.", "The phonons' mesh has 2,023 wavevectors, and a listed mode's share of the heat is that of all its equivalent wavevectors together. The modes nearest Γ also stand for the longer waves that the mesh misses, so their shares, and those of the lowest frequencies, depend on the mesh. The four-phonon rates are sampled at random, so the lifetime and share of a mode that is scattered mostly that way can be far off.", "Tunnelling between branches is in the conductivity, and is left out of the shares of the heat and of the medians.", "An element's sites are numbered in the order in which the structure lists them.", "Wavevectors q are in the reciprocal axes of the conventional cell.", "The remaining notes are on the crystal's structure and ground state.", "The gap in r²SCAN is typically 20 to 30% too narrow, by our tests."], "caution": "Some of these results are doubtful; see the notes after them.", "values": {"conductivity_W_per_m_K": 1.9, "conductivity_by_axis_W_per_m_K": {"a": 2.0, "b": 2.0, "c": 1.7}, "isotopically_pure_conductivity_W_per_m_K": 1.9, "conductivity_in_100_nm_grains_W_per_m_K": 1.6, "conductivity_by_axis_within_one_100_nm_grain_W_per_m_K": {"a": 1.8, "b": 1.8, "c": 1.3}, "frequency_below_which_heat_is_carried_in_100_nm_grains_cm-1": {"50%": 101, "90%": 242}, "percent_of_heat_by_the_lowest_three_branches_in_100_nm_grains": 64, "lattice_thermal_diffusivity_mm2_per_s": 0.97, "isochoric_heat_capacity_MJ_per_m3_K": 1.96, "heat_carriers": {"median_free_path_nm": 4.9, "median_speed_km_per_s": 2.8, "median_lifetime_ps": 2.0, "percent_of_heat_capacity_that_carries_half_the_heat": 2.3}, "frequency_below_which_heat_is_carried_cm-1": {"50%": 88, "90%": 228}, "percent_of_heat_by_frequency_cm-1": {"0 to 50": 29, "50 to 100": 27, "100 to 150": 23, "150 to 200": 9, "200 to 250": 5, "250 to 300": 6, "over 300": 2}, "percent_of_heat_by_branch": {"1": 17, "2": 25, "3": 27, "4": 5, "5": 5, "6": 3, "7 to 18": 18}, "modes_that_carry_the_most_heat": [{"branch": 1, "at": "q = (1/17, 0, 1/7)", "equivalent_wavevectors": 6, "frequency_cm-1": 27, "speed_km_per_s": 3.5, "lifetime_ps": 47, "percent_of_heat": 5.5}, {"branch": 3, "at": "q = (0, 0, 1/7)", "equivalent_wavevectors": 2, "frequency_cm-1": 32, "speed_km_per_s": 6.4, "lifetime_ps": 29, "percent_of_heat": 4.2}, {"branch": 2, "at": "q = (1/17, 0, 1/7)", "equivalent_wavevectors": 6, "frequency_cm-1": 28, "speed_km_per_s": 3.5, "lifetime_ps": 27, "percent_of_heat": 3.3}, {"branch": 3, "at": "q = (1/17, 0, 0)", "equivalent_wavevectors": 6, "frequency_cm-1": 36, "speed_km_per_s": 6.0, "lifetime_ps": 6.9, "percent_of_heat": 2.9}, {"branch": 3, "at": "q = (0, 1/17, 1/7)", "equivalent_wavevectors": 6, "frequency_cm-1": 48, "speed_km_per_s": 6.0, "lifetime_ps": 6.3, "percent_of_heat": 2.2}, {"branch": 2, "at": "q = (0, 1/17, 2/7)", "equivalent_wavevectors": 6, "frequency_cm-1": 42, "speed_km_per_s": 3.5, "lifetime_ps": 18, "percent_of_heat": 1.7}, {"branch": 2, "at": "q = (1/17, 1/17, 2/7)", "equivalent_wavevectors": 12, "frequency_cm-1": 50, "speed_km_per_s": 3.3, "lifetime_ps": 9.3, "percent_of_heat": 1.4}, {"branch": 2, "at": "q = (0, 1/17, 1/7)", "equivalent_wavevectors": 6, "frequency_cm-1": 28, "speed_km_per_s": 3.6, "lifetime_ps": 11, "percent_of_heat": 1.3}], "heat_capacity_weighted_anharmonic_linewidth_percent_of_frequency": 6.3, "that_linewidth_without_four_phonon_scattering_percent": 3.5, "cubic_forces_at_classical_thermal_displacements_percent_of_harmonic": 26, "four_phonon_percent_of_heat_carrying_phonons_scattering": 19, "tunnelling_percent_of_conductivity": 18}, "structure": {"cell": {"a": 3.875, "c": 9.542}, "sites": [["Sr", "1a", 0, 0, 0], ["Mg", "2d", "1/3", "2/3", 0.3461], ["S", "1b", 0, 0, 0.5], ["S", "2d", "1/3", "2/3", 0.8029]], "relaxed_in": "r²SCAN", "starting_structure": "a calculated one from the Open Quantum Materials Database"}, "ground_state": {"method": "r²SCAN", "program": "dft", "energy_above_hull_meV_per_atom": 76, "magnetic_order": "none"}, "notes_on_the_results": {"notes": ["The conductivity would be 29% higher without four-phonon scattering, and 1% higher in the relaxation-time approximation.", "Our own correction for the longest sound waves, which phono3py's mesh samples poorly, gives 7% of the conductivity.", "The grains' walls are taken to scatter every phonon. The conductivity in grains includes 0.34 W/(m K) of tunnelling, which was calculated again with the walls' scattering added to the modes' widths. The values by axis within one grain include tunnelling.", "Tunnelling isn't calculated again for the mean values without four-phonon scattering and with one isotope of each element, but is held at 0.34 W/(m K).", "By the fitted force constants, the lowest optical mode at Γ is 106 cm⁻¹, moving the atoms mostly perpendicular to c, with 43% of its kinetic energy on Sr, 38% on S (38% on S1) and 19% on Mg; and the lowest mode of the waves that double the cell, at A, is 55 cm⁻¹, moving the atoms mostly perpendicular to c, with 66% of its kinetic energy on Sr and 27% on S (27% on S2). A mode can be low because its atoms are heavy, so these shares needn't show which atom is held most loosely.", "At 600 K its phonons are strongly damped. Heat then also shifts their frequencies, which is left out, and can change the value by a third or more.", "A separate calculation of its harmonic spectrum, by frozen waves, found no imaginary mode at its own wavevectors."]}, "run_times": {"this_property": ["Drawing of randomly displaced supercells: 1 s on 4 vCPUs (AMD EPYC).", "r²SCAN single point, 116 runs: from 8 s (18 atoms, 18 k-points) to 30 s (30 atoms, 12 k-points) on 4 vCPUs (Intel Xeon), summing to 36 min.", "r²SCAN single point, 12 runs: from 4 s (18 atoms, 48 k-points) to 34 s (30 atoms, 36 k-points) on 16 vCPUs, summing to 2.2 min.", "r²SCAN DFPT permittivity and Born charges with their ground state (6 atoms, 72 k-points, further k-points of its own for the field's response): 14 s on 4 vCPUs (Intel Xeon).", "phono3py and FourPhonon, phonon Boltzmann transport with three-phonon scattering and randomly sampled four-phonon processes, after a fit of force constants to given forces (6 atoms, 2,023 three-phonon q-points): 2.2 min on 16 vCPUs (AMD EPYC).", "Together these used 3.6 vCPU-hours."]}}